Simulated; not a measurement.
{"formula": "Ce2NiGa12", "space_group": "P4/nbm", "property": "a calculation that gave no result", "of": {"calculation": "magnetocrystalline anisotropy", "settings": {"functional": "r2SCAN", "self-consistent": false}}, "method": {"name": "magnetocrystalline anisotropy, for the crystal as relaxed in r²SCAN", "program": "dft"}, "notes": ["The remaining notes are on the crystal's structure and ground state.", "r²SCAN leaves the 4f electron of trivalent Ce at the Fermi level, which can make an insulator a metal. A partly filled 4f shell has several states in r²SCAN, and a calculation can end in one that is up to 0.1 eV per atom above the lowest.", "r²SCAN can give a metal moments that are too large, or that the real one lacks, and can choose the wrong order."], "caution": "The crystal's structure or ground state is in some doubt; see the notes after the results.", "structure": {"origin_choice": 2, "cell": {"a": 6.02, "c": 15.37}, "sites": [["Ce", "4h", 0.75, 0.25, 0.2432], ["Ni", "2c", 0.75, 0.25, 0], ["Ga", "4g", 0.25, 0.25, 0.1811], ["Ga", "4g", 0.25, 0.25, 0.3401], ["Ga", "8m", 0.0003, 0.9997, 0.0832], ["Ga", "8m", 0.0718, 0.9282, 0.5718]], "relaxed_in": "r²SCAN", "starting_structure": "a measured one from the Crystallography Open Database"}, "ground_state": {"method": "r²SCAN", "program": "dft", "energy_above_hull_meV_per_atom": 0, "magnetic_order": "antiferromagnetic"}, "notes_on_the_results": {"notes": ["The anisotropy is not settled, since the spins' response to spin–orbit coupling could not be solved.", "The remaining notes are on the crystal's structure and ground state.", "In its magnetic order, a distortion shifts atoms by up to 0.01 Å, which is averaged out in the structure that is given."]}, "run_times": {"this_calculation": ["r²SCAN single point with force-theorem magnetic anisotropy, with its SCF unconverged (60 atoms, 54 k-points, spin-polarised): 22 min on 16 vCPUs (Intel Xeon).", "r²SCAN single point with force-theorem magnetic anisotropy, stopped by an error (60 atoms, 54 k-points, spin-polarised): 1.7 h on 32 vCPUs (Intel Xeon).", "Together these used 60 vCPU-hours."]}}